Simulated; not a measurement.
{"formula": "KCuGaF6", "space_group": "Pnma", "property": "a calculation that gave no result", "of": {"calculation": "magnetocrystalline anisotropy", "settings": {"functional": "r2SCAN", "self-consistent": false}}, "method": {"name": "magnetocrystalline anisotropy, for the crystal as relaxed in r²SCAN+U (U = 3 eV on Cu)", "program": "dft"}, "notes": ["The remaining notes are on the crystal's structure and ground state.", "A measured crystal that otherwise matches it is reported with a distortion to a lower symmetry, which the calculated one lacks.", "In our tests on five chlorides and bromides, the gap in r²SCAN with a U was up to 1.5 eV too narrow. We have tested no fluoride, whose gap may be several eV too narrow.", "r²SCAN+U can choose the wrong magnetic order, or give one to a crystal that really has none."], "structure": {"cell": {"a": 6.703, "b": 7.288, "c": 9.821}, "sites": [["K", "4c", 0.0005, 0.25, 0.3856], ["Cu", "4c", 0.1787, 0.25, 0.7369], ["Ga", "4a", 0, 0, 0], ["F", "4c", 0.0834, 0.25, 0.0219], ["F", "4c", 0.4193, 0.25, 0.834], ["F", "8d", 0.1129, 0.5035, 0.8249], ["F", "8d", 0.2479, 0.5665, 0.0722]], "relaxed_in": "r²SCAN+U (U = 3 eV on Cu)", "starting_structure": "a measured one from the Crystallography Open Database"}, "ground_state": {"method": "r²SCAN+U", "program": "dft", "energy_above_hull_meV_per_atom": 0, "magnetic_order": "antiferromagnetic"}, "notes_on_the_results": {"notes": ["The anisotropy is not settled, since second variation couldn't be solved, and self-consistent runs alone aren't made for an order of so low a symmetry. The finest k-mesh has 24 points, with a smearing of 0.05 eV.", "The remaining notes are on the crystal's structure and ground state.", "The crystal's relaxation began in space group P2_1/c with 36 atoms in the primitive cell, and ended within 0.03 Å of the higher symmetry of space group Pnma."]}, "run_times": {"this_calculation": ["r²SCAN single point with force-theorem magnetic anisotropy, stopped by an error (36 atoms, 24 k-points, spin-polarised): 2.2 min on 16 vCPUs (AMD EPYC).", "r²SCAN single point (36 atoms, 24 k-points, spin-polarised): 52 s on 16 vCPUs (AMD EPYC).", "pymatgen, Ewald sums of magnetic dipoles: 2 s on 4 vCPUs (AMD EPYC).", "Together these used 49 vCPU-minutes."]}}